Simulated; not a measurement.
{"formula": "LiNbCl6", "space_group": "R-3", "property": "point defect", "of": {"defect": "Li vacancy"}, "method": {"name": "HSE06 supercell at one k-point, with the atoms held where r²SCAN+rVV10 left them after a search in PBEsol, and corrected for its size", "program": "VASP 6.6.1, with our DFT code for the band gap and the permittivities, and pydefect 0.10.1 for the correction", "known_error": "This sort of defect wasn't checked systematically, but donors' levels deeper than 0.1 eV were 0.3 eV from measured ones on average, and anion vacancies' 0.5 eV; it binds localised holes less deeply than our study in r²SCAN, by up to 2 eV in the widest gaps."}, "notes": ["Charges from +1 to −1 were calculated, in a supercell of 48 atoms whose images lie 10.9 Å apart. There, at one mean-value k-point, away from Γ, VASP relaxed eight defect structures with PBEsol, and then, with r²SCAN+rVV10, the best at each charge that the defect held. A relaxation stops, often at its first step in the second functional, once it is predicted to gain under 4 meV more in the first or 8 meV in the second, and that gain is counted. One that runs out of steps may have up to 50 meV left. The size correction (after Kumagai and Oba) uses a static permittivity of 13.7 to 18.7 by axis.", "Only the nearest neighbours are listed, so longer bonds may be left out.", "The remaining notes are on the crystal's structure and ground state.", "The gap of a halide in r²SCAN+rVV10 is typically 25 to 35% too narrow, by our tests."], "caution": "Some of these results are doubtful; see the notes after them.", "values": {"host_band_gap_eV": 3.13, "stable_charges": [1, -1], "transition_levels": [{"charges": "+1/-1", "above_valence_band_eV": 1.01, "below_conduction_band_eV": 2.12}]}, "structure": {"cell": {"a": 6.137, "c": 16.871}, "sites": [["Li", "3a", 0, 0, 0], ["Nb", "3b", 0, 0, 0.5], ["Cl", "18f", 0, 0.3153, 0.5805]], "relaxed_in": "r²SCAN+rVV10", "starting_structure": "a calculated one from the Alexandria database"}, "ground_state": {"method": "r²SCAN+rVV10", "program": "our DFT code", "energy_above_hull_meV_per_atom": 21, "magnetic_order": "none"}, "notes_on_the_results": {"notes": ["The perfect crystal gains by a distortion that a defect or a carrier set off in another calculation, so it is probably unstable at 0 K, and these numbers are for the undistorted form.", "VASP then ran HSE06 on three of the defect's structures and on the perfect cell, with the atoms held. Those are the states that were stable in r²SCAN or might become so, and the hybrid hasn't tested any other charge. The valence-band top is the perfect cell's highest level, moved by r²SCAN's step from its k-point to the true top, and the gap of 3.1 eV is HSE06's by our DFT code.", "As the Fermi level rises through the gap, the defect's charge goes from +1 to −1. (+1/−1) lies 1.01 eV above the valence-band top and 2.12 eV below the conduction-band bottom. It takes more than one electron at once (negative U), and there the charge 0 lies 0.58 eV higher.", "Counting from the valence-band top, the study from r²SCAN+rVV10's energies, in the same gap, has (+1/0) at 0.72 eV; (0/−1) at 0.92 eV. That study's energy at a charge of 0 isn't plain r²SCAN's, whose self-interaction tends to spread a carrier. The trapped hole's energy is taken from its orbital, as calculated in the same structure without that carrier.", "At a charge of −1, its 6 nearest Cl (at first 2.56 Å away) move by under 0.05 Å on average. At a charge of +1, one Cl atom nearby moves 1.3 Å, and then has 1 Cl at 1.98 Å.", "At a charge of +1, HSE06 leaves a force of 0.8 eV/Å, net of any in the perfect cell, on an atom, so that state might gain up to some tenths of an eV by relaxing. With self-interaction taken out, the study in r²SCAN traps a hole 0.92 eV from the valence-band top, at a charge of 0. Methods can differ by half an eV or more on such a carrier, even on one structure.", "HSE06 often makes so wide a gap too narrow, by a few tenths of an eV or, in the widest, by over 2 eV, so levels may lie further from one edge or both than is given, and one just inside the true gap may be missed."]}, "run_times": {"this_property": ["Our DFT code, r²SCAN single point, 2 runs (8 atoms): 3 s (4×4×4 k-mesh) and 5 s (6×6×6 k-mesh) on 4 vCPUs (Intel Xeon).", "Our DFT code, r²SCAN single point with band energies, 4 runs (8 atoms): from 4 s (4×4×4 k-mesh, bands at 26 k-points) to 5 s (4×4×4 k-mesh, bands at 30 k-points) on 4 vCPUs (Intel Xeon), summing to 18 s.", "Our DFT code, HSE06 single point with band energies (8 atoms, 4×4×4 k-mesh, bands at 3 k-points): 22 s on 16 vCPUs (AMD EPYC).", "Our DFT code, r²SCAN DFPT Γ-point phonons, permittivity and Born charges with their ground state (8 atoms, 98 k-points, further k-points of its own for the field's response): 18 s on 16 vCPUs (AMD EPYC).", "pydefect, finite-size charge corrections, 13 runs: 2 to 3 s each on 4 vCPUs, summing to 31 s.", "Its runs, timed or not, include those on the perfect crystal, and the semilocal search for the defect's structures."]}}